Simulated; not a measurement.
{"formula": "Pr2Nd2NBr2Cl3", "space_group": "C2/m", "property": "band gap", "method": {"name": "HSE06, without phonons or spin–orbit coupling", "program": "our DFT code", "known_error": "In our tests HSE06 closed several narrow gaps, of up to 0.3 eV, and an optical one of 0.75 eV. A zero can also be false where the real crystal has a lower symmetry."}, "notes": ["The calculation keeps the crystal's symmetry, so it could miss a gap that needs orbitals or charges to order, or atoms to pair.", "The remaining notes are on the crystal's structure and ground state.", "Pr and Nd are calculated as trivalent, with their 4f electrons held in the core, so those moments and levels are left out. Their PAW files are pslibrary's, regenerated with an added f projector that was set by agreement with VASP.", "Nd is really divalent in salts such as its diiodide, but is held trivalent here. This crystal's salt-forming anions can't take three electrons from each Nd, so it may really hold Nd²⁺, with another gap, volume and energy, or lie above a mixture that does."], "values": {"band_gap_eV": 0.0}, "structure": {"cell": {"a": 17.791, "b": 3.807, "c": 7.961, "beta": 104.88}, "sites": [["Pr", "4i", 0.1439, 0, 0.0838], ["Nd", "4i", 0.5008, 0, 0.2125], ["N", "2a", 0, 0, 0], ["Br", "4i", 0.3295, 0, 0.1911], ["Cl", "2c", 0, 0, 0.5], ["Cl", "4i", 0.3371, 0, 0.6429]], "relaxed_in": "r²SCAN+rVV10", "starting_structure": "a calculated one from the Open Quantum Materials Database"}, "ground_state": {"method": "r²SCAN+rVV10", "program": "our DFT code", "energy_above_hull_meV_per_atom": 4, "band_gap_eV": 0.0, "magnetic_order_without_4f_moments": "none"}, "notes_on_the_results": {"notes": ["The valence and conduction bands overlap, by at least 0.10 eV."]}, "run_times": {"this_property": ["Our DFT code, HSE06 single point with band energies (10 atoms, 80 k-points, bands at 7 k-points): 5.0 min on 16 vCPUs (Intel Xeon)."]}}